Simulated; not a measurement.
{"formula": "ZnV2O6", "space_group": "C2/m", "property": "vacancy", "of": {"defect": "Zn vacancy", "charge": 0}, "method": {"name": "r²SCAN supercell, relaxed in a fixed cell", "program": "dft", "known_error": "In 25 pure metals the vacancy's energy was 0.3 eV from the measured one on average and up to 1.1 eV off, and five vacancies other than O's in compounds with a gap were 0.2 to 1.1 eV too low; no alloy or metallic compound was checked, and of magnetic compounds only two oxides, whose O vacancies were 0.3 and 0.9 eV too high."}, "notes": ["It is in a supercell of 81 atoms that repeats every 10.0 Å.", "In the compound the chemical potential of Zn is at most its element's, and wherever it is lower, the vacancy costs less by as much.", "Only the neutral defect was calculated, though in a crystal with a gap a charged one may cost less.", "The remaining notes are on the crystal's structure and ground state.", "A measured crystal that otherwise matches it is reported with a distortion to a lower symmetry, which the calculated one lacks.", "In our tests on thirteen oxides of pentavalent V, the gap in r²SCAN was from 13% narrower than the measured one to 30% wider, and more often wider."], "caution": "Some of these results are doubtful; see the notes after them.", "values": {"formation_energy_with_its_atom_put_in_its_element_eV": 6.55, "element_as": "hcp Zn (space group P6_3/mmc)", "change_of_net_moment_muB": 0.0}, "structure": {"cell": {"a": 9.265, "b": 3.477, "c": 6.633, "beta": 110.34}, "sites": [["Zn", "2a", 0, 0, 0], ["V", "4i", 0.1958, 0, 0.6607], ["O", "4i", 0.0379, 0, 0.7276], ["O", "4i", 0.3059, 0, 0.4325], ["O", "4i", 0.3458, 0, 0.8888]], "relaxed_in": "r²SCAN", "starting_structure": "a measured one from the Crystallography Open Database"}, "ground_state": {"method": "r²SCAN", "program": "dft", "energy_above_hull_meV_per_atom": 5, "magnetic_order": "none"}, "notes_on_the_results": {"notes": ["With no atom moved, it would take 7.65 eV in a run without spin, and perhaps far less with spin. In the unrelaxed cell, electrons or holes crowd the bands, for which our own rough estimate has taken 0.12 eV off. Without such corrections, relaxing gains 1.22 eV.", "Relaxing moves the nearest atoms: 6 O by between 0.43 Å inwards and 0.32 Å outwards. That counts only the distance from the site, and the whole move is up to 1.23 Å. The distances that shorten by 0.4 Å or more, to under 3.6 Å, are 1 O–O from 2.96 to 1.39 Å, 1 O–V from 3.59 to 2.89 Å, 1 O–V from 4.31 to 2.94 Å, 1 O–Zn from 3.99 to 3.34 Å, 2 O–O from 3.75 to 3.20 Å, 1 O–O from 4.47 to 3.28 Å and 2 more, which may include new bonds. One further O atom moves by 0.7 Å.", "The crystal's gap in r²SCAN is 2.62 eV, and the vacancy leaves 2.0 empty states in it, about 2.1 eV above the valence band. Further empty levels lie down to about 0.2 eV under the conduction band.", "One Zn lies 6.6 Å away, about as far as the supercell reaches, yet its bond to one O, which is 6.6 Å from the defect, goes from 2.21 to 2.09 Å. So the distortion may be that of the defect and its copies together, and a lone one's may differ. A learned potential (PET-OMat) gave DFT its first guess, and found no other low minimum by pushing the atoms around this vacancy. Four further starting structures for DFT had a new bond between two of the vacancy's anions. One of those gave the lowest form. Also relaxed: the same site from its first guess, 0.10 eV higher (its largest move is O's 0.29 Å); the same site from a starting structure with bonded anions, 0.18 eV higher (its largest move is O's 1.25 Å and its shortest new contact is O–O at 1.40 Å); the same site from a starting structure with bonded anions, 0.83 eV higher (its largest move is O's 1.24 Å, its shortest new contact is O–O at 1.36 Å and its highest filled level lies about 0.6 eV above the valence band); the same site from a starting structure with bonded anions, 1.17 eV higher.", "The remaining notes are on the crystal's structure and ground state.", "The crystal's relaxation began in space group C2 with 9 atoms in the primitive cell, and ended within 0.03 Å of the higher symmetry of space group C2/m."]}, "run_times": {"this_property": ["The learned potential PET-OMat, relaxations of a supercell with a vacancy (80 atoms, 1 defect position): 1.9 min on 16 vCPUs (AMD EPYC).", "r²SCAN relaxation in a fixed cell, 7 runs (8 k-points): from 38 s (80 atoms, 6 steps) to 80 s (80 atoms, 11 steps) on 16 vCPUs (AMD EPYC), summing to 6.9 min.", "r²SCAN single point, 14 runs (80 atoms): from 14 s (8 k-points) to 2.0 min (8 k-points, spin-polarised) on 16 vCPUs, summing to 11 min.", "r²SCAN single point, 2 runs (9 atoms): 9 s (72 k-points) and 17 s (243 k-points) on 4 vCPUs (AMD EPYC).", "Together these used 5.4 vCPU-hours.", "Its runs, timed or not, include those on the perfect crystal, but not any shared ones behind its element's energy."]}}